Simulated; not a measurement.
{"formula": "Cs3Sn2I5Cl2", "space_group": "I4/mmm", "property": "Mössbauer parameters", "of": {"nucleus": "119Sn"}, "method": {"name": "r²SCAN+rVV10", "program": "dft", "known_error": "In our tests its isomer shifts missed 27 measured ones by 0.12 mm/s on average, and its splittings were typically a quarter off, and too large for tin(II)."}, "notes": ["The parameters are for atoms at rest. Velocities are for the γ ray of 23.87 keV. The splitting has the sign of eQVzz, for the excited level's tabulated quadrupole moment Q of −132 mb (Stone, IAEA, INDC(NDS)-0833, 2021).", "The isomer shift is against CaSnO₃ or SnO₂, from the density at the nucleus by a straight line that is fitted to the measured shifts of 27 sites. How well it ranks similar crystals hasn't been tested.", "Spin–orbit coupling is left out, which can move the gradients at and beside Sn and I. In our tests it moved some heavy elements' by next to nothing, and Bi's in Bi₂Se₃ by over half.", "The remaining notes are on the crystal's structure and ground state.", "With spin–orbit coupling a gap in r²SCAN+rVV10 is usually too narrow, so it needn't be nearer the real one than the gap without."], "caution": "The crystal's structure or ground state is in some doubt; see the notes after the results.", "structure": {"cell": {"a": 6.18, "c": 29.297}, "sites": [["Cs", "2a", 0, 0, 0], ["Cs", "4e", 0, 0, 0.1853], ["Sn", "4e", 0, 0, 0.3908], ["I", "2b", 0, 0, 0.5], ["I", "8g", 0, 0.5, 0.1032], ["Cl", "4e", 0, 0, 0.2995]], "relaxed_in": "r²SCAN+rVV10", "starting_structure": "a calculated one from the Alexandria database"}, "values": {"sites": {"Sn": {"isomer_shift_mm_per_s": 3.89, "quadrupole_splitting_mm_per_s": 0.01, "Vzz_1e21_V_per_m2": -0.169, "asymmetry": 0, "Vzz_axis": "along c (towards a neighbouring Cl)"}}}, "ground_state": {"method": "r²SCAN+rVV10", "program": "dft", "energy_above_hull_meV_per_atom": 64, "magnetic_order": "none"}, "notes_on_the_results": {"notes": ["By Löwdin's projections, Sn's valence shell holds 1.91 s and 1.69 p electrons, of which the p orbital along the axis of Vzz holds 0.54 electrons, and the two across it 0.58 each on average. These counts move charge from anions to cations, so they compare only between sites with like neighbours, and to about 0.03 electron. In our tests an imbalance of under 0.2 electron followed the gradient poorly. In a few test crystals an s electron was worth about +3.6 mm/s of shift, and a p electron −0.4.", "The remaining notes are on the crystal's structure and ground state.", "At its size, the gap in r²SCAN+rVV10 is typically 20 to 40% too narrow, by our tests, and can be under half the real one."]}, "run_times": {"this_property": ["r²SCAN+rVV10 single point with electric field gradients (12 atoms, 72 k-points): 37 s on 4 vCPUs (Intel Xeon).", "r²SCAN+rVV10 single point (12 atoms, 72 k-points): 55 s on 4 vCPUs (Intel Xeon).", "Together these used 6.1 vCPU-minutes."]}}